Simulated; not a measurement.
{"formula": "Sc3RuPd2", "space_group": "P4/mmm", "property": "plasma frequency and Fermi velocity", "method": {"name": "r²SCAN", "program": "The DFT code and BoltzTraP2 26.3.1", "known_error": "In our tests on 28 metals, its plasma frequencies missed the measured ones by 13% in the median and were mostly too high, most of all in the magnets Fe and FeSn, at 1.7 and 2.6 times the measured."}, "notes": ["BoltzTraP2 interpolated the bands from 462 irreducible k-points. The sums over the Fermi surface are at 300 K, without spin–orbit coupling. The plasma frequency is Drude's, unscreened. All electrons are taken to have one mean free path λ, which isn't calculated. Correlations that make electrons heavier are left out."], "values": {"plasma_frequency_eV": 5.07, "rms_fermi_velocity_1e5_m_per_s": 5.67, "resistivity_times_mean_free_path_1e-16_ohm_m2": 11.7, "lowest_plasma_frequency_eV": 4.48, "highest_plasma_frequency_eV": 6.08, "resistivity_times_mean_free_path_along_best_axis_1e-16_ohm_m2": 8.15, "resistivity_times_mean_free_path_along_worst_axis_1e-16_ohm_m2": 15.0}, "structure": {"cell": {"a": 3.262, "c": 9.744}, "sites": [["Sc", "1a", 0, 0, 0], ["Sc", "2g", 0, 0, 0.3434], ["Ru", "1d", 0.5, 0.5, 0.5], ["Pd", "2h", 0.5, 0.5, 0.1659]], "relaxed_in": "r²SCAN", "starting_structure": "a calculated one from the Alexandria database"}, "ground_state": {"method": "r²SCAN", "program": "dft", "energy_above_hull_meV_per_atom": 7, "magnetic_order": "none"}, "notes_on_the_results": {"notes": ["The plasma frequency is 4.48 eV in the ab plane and 6.08 along c, with a root mean square of 5.07. On their own k-mesh, these sums have 0.53 states per eV and atom at the Fermi level.", "The resistivity times λ is 15.0 × 10⁻¹⁶ Ω m² in the ab plane and 8.15 along c, with a harmonic mean of 11.7."]}, "run_times": {"this_property": ["r²SCAN single point with band energies, 4 runs (6 atoms, 432 k-points): from 12 s (bands at 84 k-points) to 24 s (bands at 320 k-points) on 4 vCPUs (AMD EPYC), summing to 75 s.", "r²SCAN single point with band energies (6 atoms, 432 k-points, bands at 462 k-points): 9 s on 16 vCPUs (AMD EPYC).", "BoltzTraP2, band interpolation and Boltzmann transport, 3 runs (6 atoms, 5 bands): from 11 s (192 irreducible k-points) to 13 s (84 irreducible k-points) on 4 vCPUs (AMD EPYC), summing to 36 s.", "Together these used 9.8 vCPU-minutes."]}}